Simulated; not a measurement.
{"formula": "BaAgScSe3", "space_group": "P2_1/m", "property": "point defect", "of": {"defect": "N on Se's site", "site": ["Se", "2e", 0.544, 0.25, 0.3568]}, "method": {"name": "DD-RSH-CAM supercell at one k-point, with the atoms held where r²SCAN+rVV10 left them after a search in PBEsol, and corrected for its size", "program": "VASP 6.6.1, with our DFT code for the band gap and the permittivities, and pydefect 0.10.1 for the correction", "known_error": "Four deep acceptors' levels were 0.4 to 1.2 eV deeper than measured."}, "notes": ["Only the nearest neighbours are listed, so longer bonds may be left out.", "A shallow level's depth isn't the hybrid's own, since the model takes its mass and permittivity from the study in r²SCAN.", "The remaining notes are on the crystal's structure and ground state.", "r²SCAN+rVV10 puts Cu's and Ag's filled d levels too high, so such a compound's gap is typically 0.6 to 1.1 eV too narrow, and can close."], "caution": "Some of these results are doubtful; see the notes after them.", "structure": {"cell": {"a": 8.223, "b": 4.133, "c": 9.457, "beta": 107.6}, "sites": [["Ag", "2e", 0.0871, 0.25, 0.0933], ["Ba", "2e", 0.2249, 0.25, 0.7607], ["Sc", "2e", 0.6813, 0.25, 0.6533], ["Se", "2e", 0.1038, 0.25, 0.3732], ["Se", "2e", 0.544, 0.25, 0.3568], ["Se", "2e", 0.7278, 0.25, 0.9533]], "relaxed_in": "r²SCAN+rVV10", "starting_structure": "a calculated one from the Alexandria database"}, "values": {"host_band_gap_eV": 1.75, "stable_charges": [0, -1], "transition_levels": [{"charges": "0/-1", "above_valence_band_eV": 0.03, "below_conduction_band_eV": 1.72, "kind": "shallow acceptor"}]}, "ground_state": {"method": "r²SCAN+rVV10", "program": "our DFT code", "energy_above_hull_meV_per_atom": 0, "magnetic_order": "none"}, "notes_on_the_results": {"notes": ["Charges from +1 to −1 were calculated, in a supercell of 48 atoms whose images lie 10.5 Å apart. There, at one mean-value k-point, away from Γ, VASP relaxed twelve defect structures with PBEsol, and then, with r²SCAN+rVV10, the best at each charge that the defect held. A relaxation stops, often at its first step in the second functional, once it is predicted to gain under 4 meV more in the first or 8 meV in the second, and that gain is counted. One that runs out of steps may have up to 50 meV left. The size correction (after Kumagai and Oba) uses a static permittivity of 13.0 to 18.9 by axis. Of three sites it is on the one that is lowest at a charge of −1, by 0.78 and 1.75 eV in PBEsol. Its other charges were started only there, and on another site its levels may differ.", "VASP then ran DD-RSH-CAM on three of the defect's structures and on the perfect cell, with the atoms held. Those are the states that were stable in r²SCAN or might become so, and the hybrid hasn't tested any other charge. The valence-band top is the perfect cell's highest level, moved by r²SCAN's step from its k-point to the true top, and the gap of 1.8 eV is DD-RSH-CAM's by our DFT code. DD-RSH-CAM's share of exact exchange falls from 100% at short range to 14% at long range, which is the inverse of the crystal's electronic permittivity, and is half way between at 0.4 Å.", "As the Fermi level rises through the gap, the defect's charge goes from 0 to −1. (0/−1) is shallow: no deeper state of its hole was found, and a hydrogen-like model with a calculated band mass of 0.52 free-electron masses binds it by roughly 0.027 eV. No positive state was found to be stable in the gap (though +1 misses by only 0.04 eV).", "Counting from the valence-band top, the study from r²SCAN+rVV10's energies, in HSE06's gap of 1.4 eV, has (0/−1) shallow, about 0.027 eV from the valence-band top by a hydrogen-like model.", "At a charge of −1, it has 3 Sc at 2.06 Å, where Se had 3 Sc at 2.69 to 2.76 Å and 2 Ba at 3.22 Å (of which 2 Ba are now 3.49 to 3.54 Å away), and lies 0.5 Å off the site.", "Another form of this crystal is 4 meV per atom lower, so this one may be unstable to a distortion that this supercell can't hold."]}, "run_times": {"this_property": ["Our DFT code, r²SCAN DFPT permittivity and Born charges with their ground state (12 atoms, 80 k-points, further k-points of its own for the field's response): 78 s on 16 vCPUs (AMD EPYC).", "Our DFT code, RPA@r²SCAN dielectric matrix at one q-point with its ground state (12 atoms, 2 k-points, 1,278 empty bands, 150 eV screening cutoff): 34 s on 16 vCPUs (AMD EPYC).", "Our DFT code, DD-RSH-CAM single point (12 atoms, 48 k-points): 2.0 min on 16 vCPUs (AMD EPYC).", "Our DFT code, DD-RSH-CAM's screened stand-in single point with band energies (12 atoms, 48 k-points, bands at 1 k-point): 3.2 min on 16 vCPUs (AMD EPYC).", "Our DFT code, r²SCAN single point, 2 runs (12 atoms): 12 s (36 k-points) and 22 s (120 k-points) on 4 vCPUs (AMD EPYC).", "Our DFT code, r²SCAN single point with band energies (12 atoms, 80 k-points, bands at 141 k-points): 20 s on 16 vCPUs (AMD EPYC).", "Our DFT code, r²SCAN single point with band energies (12 atoms, 80 k-points, bands at 21 k-points): 25 s on 4 vCPUs (AMD EPYC).", "Our DFT code, HSE06 single point with band energies (12 atoms, 48 k-points, bands at 1 k-point): 3.1 min on 16 vCPUs (AMD EPYC).", "Our DFT code, r²SCAN single point with band energies (12 atoms, 70 k-points, bands at 4 k-points): 17 s on 4 vCPUs (AMD EPYC).", "Our DFT code, r²SCAN DFPT Γ-point phonons, permittivity and Born charges with their ground state (12 atoms, 80 k-points, further k-points of its own for the field's response): 2.4 min on 16 vCPUs (AMD EPYC).", "pydefect, finite-size charge corrections, 15 runs: 2 to 3 s each on 4 vCPUs (AMD EPYC), summing to 33 s.", "Its runs, timed or not, include those on the perfect crystal, and the semilocal search for the defect's structures."]}}